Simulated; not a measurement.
{"formula": "Cs3AlH6", "space_group": "Fm-3m", "property": "effective masses", "method": {"name": "r²SCAN without spin–orbit coupling or phonons, as the bare bands' conductivity masses, averaged over each edge's carriers at 300 K", "program": "The DFT code and BoltzTraP2 26.3.1", "known_error": "In our tests against HSE06 with spin–orbit coupling, r²SCAN's mean masses were 8% off for the electrons of 12 semiconductors and 13% off for the holes of nine, which were mostly too light."}, "notes": ["The distance to the next band is the least at one k-point, among the states within 0.1 eV of the edge.", "Coordinates of k are in the reciprocal axes of the conventional cell.", "The remaining notes are on the crystal's structure and ground state.", "The gap in r²SCAN is typically 20 to 30% too narrow, by our tests."], "caution": "The crystal's structure or ground state is in some doubt; see the notes after the results.", "structure": {"cell": {"a": 9.201}, "sites": [["Cs", "4a", 0, 0, 0], ["Cs", "8c", 0.25, 0.25, 0.25], ["Al", "4b", 0.5, 0.5, 0.5], ["H", "24e", 0.3075, 0, 0]], "relaxed_in": "r²SCAN", "starting_structure": "a calculated one from the Alexandria database"}, "values": {"electron_mass_mₑ": 0.48, "electron_density_of_states_mass_mₑ": 0.99, "effective_density_of_conduction_states_at_300_K_per_cm3": 2.5e+19, "conduction_bottom_at": "X", "distance_to_the_next_conduction_band_eV": 1.18, "hole_mass_mₑ": 1.3, "hole_density_of_states_mass_mₑ": 9.6, "effective_density_of_valence_states_at_300_K_per_cm3": 7.5e+20, "valence_top_at": "near k = (0.57, 0.57, 0)", "distance_to_the_next_valence_band_eV": 0.0}, "ground_state": {"method": "r²SCAN", "program": "dft", "energy_above_hull_meV_per_atom": 9, "magnetic_order": "none"}, "notes_on_the_results": {"notes": ["The remaining notes are on the crystal's structure and ground state.", "Learned potentials relaxed some other structures of this formula and put them higher, and DFT didn't calculate them, so one may still be lower."]}, "run_times": {"this_property": ["r²SCAN single point with band energies, 3 runs (10 atoms, 4×4×4 k-mesh): from 7 s (bands at 1 k-point) to 9 s (bands at 51 k-points) on 4 vCPUs (Intel Xeon), summing to 24 s.", "r²SCAN single point with band energies, 4 runs (10 atoms, 4×4×4 k-mesh): from 6 s (bands at 122 k-points) to 10 s (bands at 249 k-points) on 16 vCPUs (Intel Xeon), summing to 30 s.", "BoltzTraP2, band interpolation and Boltzmann transport (10 atoms, 3 bands, 402 irreducible k-points): 11 s on 4 vCPUs (AMD EPYC).", "Together these used 10 vCPU-minutes."]}}